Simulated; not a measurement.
{"formula": "WMo", "space_group": "Imma", "property": "relaxed structure and formation energy", "method": {"name": "r²SCAN", "program": "dft", "known_error": "On alloys and other crystals with few anions or none in our tests, it missed measured formation enthalpies by 0.05 eV per atom and volumes by 1.5% on average. Its competing phases and elements may have used one too. Put on one zero, their energies agreed within 0.13 meV per atom in nine of ten, but about one magnetic run in fifty ended in another state."}, "notes": ["A learned potential took the relaxation's first steps, and DFT finished it. No distortion of lower symmetry was looked for, except any that an order of spins or orbitals brings, so the crystal may be unstable against one.", "The values with spin–orbit coupling rest on a further run, with no atom moved. All the others leave it out.", "The hull is built from a list of measured and predicted phases of these elements, in the same method. Most of those were relaxed by a learned potential and then loosely by DFT, which in a few left the potential's cell as it was.", "In our tests the cohesive energies of 22 transition metals missed by 0.4 eV per atom on average, and a compound carries its elements' errors in proportion.", "The states at the Fermi level are averaged over about 0.1 eV.", "The formation energy is relative to bcc W and bcc Mo."], "caution": "Some of these results are doubtful; see the notes after them.", "values": {"formation_energy_eV_per_atom": -0.004, "energy_above_hull_meV_per_atom": 0, "cohesive_energy_eV_per_atom": 6.8, "band_gap_eV": 0.0, "states_at_fermi_level_per_eV_per_atom": 0.45, "unenhanced_sommerfeld_coefficient_mJ_per_K2_per_mol_of_atoms": 1.05, "density_g_per_cm3": 14.73, "volume_Å3_per_atom": 15.77, "magnetic_order": "none", "formation_energy_with_spin_orbit_eV_per_atom": 0.005, "band_gap_with_spin_orbit_eV": 0.0, "states_at_fermi_level_with_spin_orbit_per_eV_per_atom": 0.44, "dimensions_of_bonding": 3, "is_polar": false, "nearest_neighbours_Å": {"W–Mo": 2.74}, "neighbours": {"W": "8 Mo (6 at 2.74 and 2 at 3.16 Å) and 6 W (2 at 2.74 and 4 at 3.16 Å)", "Mo": "8 W (6 at 2.74 and 2 at 3.16 Å) and 6 Mo (2 at 2.74 and 4 at 3.16 Å)"}, "lowest_mixture_of_other_formulas": [{"formula": "W7Mo", "space_group": "R-3m", "share_of_atoms": 0.5, "formation_energy_eV_per_atom": -0.003, "structure_is_from": "Alexandria"}, {"formula": "WMo7", "space_group": "R-3m", "share_of_atoms": 0.5, "formation_energy_eV_per_atom": -0.001, "structure_is_from": "Alexandria"}], "energy_above_that_mixture_meV_per_atom": -2}, "structure": {"cell": {"a": 3.159, "b": 4.468, "c": 8.937}, "sites": [["W", "4e", 0, 0.25, 0.1249], ["Mo", "4e", 0, 0.25, 0.625]], "relaxed_in": "r²SCAN", "before_relaxation": {"source": "a calculated one from the Alexandria database", "space_group": "Imma", "cell": {"a": 3.171, "b": 4.486, "c": 8.994}, "sites": [["W", "4e", 0, 0.25, 0.1251], ["Mo", "4e", 0, 0.25, 0.6248]]}}, "notes_on_the_results": {"notes": ["Another structure of this formula, one from OQMD in space group Pm-3m, lies 3 meV per atom below the crystal, which counts as a tie, and has nearly the same volume.", "No lower state came from starting with parallel spins."]}, "run_times": {"relaxation_and_ground_state": ["The learned potential PET-MAD, first guess at the structure, which DFT may not use (4 atoms): 9 s on 4 vCPUs (Intel Xeon).", "r²SCAN single point, 4 runs (4 atoms): from 3 s (135 k-points, spin-polarised) to 8 s (480 k-points, spin-polarised, light settings) on 4 vCPUs, summing to 20 s.", "r²SCAN relaxation (4 atoms, 648 k-points, 6 steps): 6 s on 4 vCPUs (AMD EPYC).", "r²SCAN relaxation (4 atoms, 3,456 k-points, 7 steps): 16 s on 16 vCPUs (AMD EPYC).", "r²SCAN single point with band energies (4 atoms, 800 k-points, bands at 520 k-points): 14 s on 4 vCPUs (AMD EPYC).", "r²SCAN single point with density of states (4 atoms, 3,087 k-points): 9 s on 16 vCPUs (AMD EPYC).", "r²SCAN+SOC single point with density of states (4 atoms, 3,087 k-points): 18 s on 16 vCPUs (AMD EPYC).", "Together these used 15 vCPU-minutes."]}}